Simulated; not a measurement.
{"subject": "Diffusion of one Rh adatom at an A step (with a square microfacet), with In in every second site of its edge, of Rh(111)", "series": ["Rh adatoms at an A step (with a square microfacet) of Rh(111), with a solute in its edge, in which the solute changes"], "substrate": "The cell has In₂Rh₇₈ and one adatom, in 10.69 × 11.02 Å at 90°, and is 24.1 Å high. It was cut from the fcc crystal (a = 3.780 Å in PBEsol), with close-packed rows along x, and its lowest 40 atoms are held. The slab is the vicinal (3 2 2) face, whose straight steps have no kinks and lie only four or five rows apart. The added element's arrangement is a chosen model, and wasn't compared with others, such as mixed, clustered or misfitted ones. The clean slab was relaxed in each semilocal method, also from one random shake, which found nothing lower by over 0.02 eV. No other reconstruction was tried, whatever the real face does.", "method": {"PBEsol": "Plane-wave PAW in the DFT code, with a cutoff of 420 eV (the middle of a smooth one), 3 × 3 k-points centred on Γ, Gaussian smearing of 0.15 eV extrapolated to zero, and a dipole correction. Spin is collinear, with a free moment. Each site and saddle is converged to 0.03 eV/Å on DFT's own forces, and each saddle's DFT curvature along its path is negative or nearly zero, unless a doubt says otherwise. Forces had an SCF tolerance of 1e-6 eV an atom, which is looser than the default. Each energy had the default, and the program's search for lower electronic states. In a magnetic slab that search keeps the order of the slab's moments.", "r²SCAN+rVV10": "Converged in the same way at its own lattice constant (+0.2%), with a cutoff of 450 eV. Its points began at PBEsol's, and it had no search of its own for other sites or paths.", "RPBE": "Converged in the same way at its own lattice constant (+1.9%), with a cutoff of 420 eV. Its points began at PBEsol's, and it had no search of its own for other sites or paths.", "search": "The learned potential PET-MAD-S v1.6.0, corrected to this case's 45 PBEsol points, proposed the structures. From 22 unlike places it found 9 sites and traced 6 paths between sites, and 6 exchanges with one surface atom, of which DFT followed the lowest if it came within about 0.6 eV of the hops. Every energy here is DFT's, but which sites a saddle joins, and the stability of each point in other directions, rest on that corrected potential.", "left_out": "The energies have no zero-point or thermal part, and no spin–orbit coupling. The cell is neutral, and the surface has no defects but those named."}, "known_errors": ["Against 5 measured barriers along steps, r²SCAN+rVV10's median error is 35% (0.27 eV), and against 10 measured Ehrlich–Schwoebel barriers it is 0.15 eV (120% of their mean size), with 0.68 eV the worst. PBEsol's are 39% and 136%, and RPBE's 30% and 98%. Always guessing the median measured value would err by 18% and 0.05 eV (44%), so both miss our marks. It was noticed afterwards that one measured descent probably counts from a trap at the step's brink. Counted so, r²SCAN+rVV10's median error falls to 0.10 eV (85%), which still misses. Real steps have kinks, at which descent can be easier. On flat faces, mostly of metals, r²SCAN+rVV10's barriers have a median error of 26% against 87 measurements, which misses our mark of 20%.", "Against 26 measured adsorption energies of metal atoms, nearly all on metals, r²SCAN+rVV10's median error is 26% (0.53 eV; always guessing the measured median gives 15%), and it binds too strongly in 21. That misses our mark of 10%.", "A harder search from other starts, begun on another potential, was made for 7 random cases of this sort (1 slower one had not ended, and may do worse). It changed none of 27 barriers by over 0.03 eV, and 1 more had a value in only one of the searches. Rearranged structures are only met by chance, and it met one over 0.1 eV below the usual search's lowest in none of those cases.", "In 4 random cases at steps, one more layer with a finer k-mesh and more vacuum changed barriers by a mean of 0.02 eV (4% of their mean size) and at most 0.05 eV, and adsorption energies by a mean of 0.01 eV (1% or less of their mean size) and at most 0.01 eV. It changed one case's Ehrlich–Schwoebel barriers by more, from +0.09 to -0.06 eV by a hop, and from -0.07 to -0.16 by exchange. Wider terraces weren't tried. "], "meanings": "An adsorption energy is from the clean slab and the free atom, and is negative where the atom binds. The terrace's hop runs along the step, between the first and second rows behind the edge's own. A barrier for descending counts from the lowest site at the brink, or from the terrace's if the brink has none. An Ehrlich–Schwoebel barrier is the descent's saddle less that of the terrace's hop. In an exchange the adatom takes the place of an atom of the edge, and pushes it out to the step's foot. Exchange on the terrace and along the foot isn't covered, though on some (100) faces it is the terrace's easier move.", "doubts": ["Some of these results are doubtful; see the notes after them."], "energies_eV": {"barrier for hopping on the terrace": {"PBEsol": 0.161, "r²SCAN+rVV10": 0.181, "RPBE": 0.139}, "barrier for hopping along the step's foot": {"PBEsol": 0.758, "r²SCAN+rVV10": 0.695, "RPBE": 0.649}, "barrier for descending by a hop": {"PBEsol": 1.078, "r²SCAN+rVV10": 0.886, "RPBE": 0.806}, "Ehrlich–Schwoebel barrier, by a hop": {"PBEsol": 0.903, "r²SCAN+rVV10": 0.803, "RPBE": 0.653}, "barrier for descending by exchange": {"PBEsol": 0.187, "r²SCAN+rVV10": 0.148, "RPBE": 0.199}, "Ehrlich–Schwoebel barrier, by exchange": {"PBEsol": 0.012, "r²SCAN+rVV10": 0.065, "RPBE": 0.047}, "energy at the step's foot, from the terrace": {"PBEsol": -1.276, "r²SCAN+rVV10": -1.173, "RPBE": -1.02}, "adsorption energy at the step's foot": {"PBEsol": -6.179, "r²SCAN+rVV10": -5.342, "RPBE": -4.629}}, "agreement_between_methods": ["The barrier for hopping along the step's foot spans 0.109 eV among these 3 methods, or 16% of their mean size.", "The adsorption energy at the step's foot spans 1.550 eV among these 3 methods, or 29% of their mean size.", "Of descent by a hop and descent by exchange, descent by exchange is lower in PBEsol, r²SCAN+rVV10 and RPBE.", "They agree on the sign of each energy that more than one of them gives."], "rates_per_second": {"about": "At 25, 100, 250 and 400 °C, for crossing one copy of that saddle from the site that its barrier counts from, by transition-state theory with no tunnelling or recrossing. Every method takes PBEsol's prefactors, which treat the adatom alone, on a held slab, as a quantum harmonic oscillator. The prefactors haven't been checked against measurements, and an error of 0.1 eV in a barrier changes a rate 49-fold at 25 °C and 5.6-fold at 400 °C.", "hopping on the terrace": {"prefactor": "2.2e12, 2.2e12, 2.2e12, 2.2e12 (from vibrations of 2.6, 2.9 and 5.8 THz at the site, and 3.4 and 5.9 THz across the saddle)", "note": "The barrier is under 3 kT from 400 °C in PBEsol and RPBE. The motion is then no longer by separate hops, and the rate is only a scale.", "PBEsol": "4.2e9, 1.5e10, 6.2e10, 1.4e11", "r²SCAN+rVV10": "1.9e9, 7.9e9, 4.0e10, 9.7e10", "RPBE": "9.8e9, 2.9e10, 1.0e11, 2.0e11", "fastest_over_slowest": "5.1, 3.7, 2.5, 2.1"}, "hopping along the step's foot": {"prefactor": "4.1e12, 4.1e12, 4.1e12, 4.0e12 (from vibrations of 3.4, 4.1 and 5.4 THz at the site, and 3.5 and 5.4 THz across the saddle)", "PBEsol": "6.3e-1, 2.4e2, 2.0e5, 8.5e6", "r²SCAN+rVV10": "7.3e0, 1.7e3, 8.2e5, 2.5e7", "RPBE": "4.4e1, 7.0e3, 2.3e6, 5.6e7", "fastest_over_slowest": "70, 30, 11, 6.5"}, "descending by a hop": {"prefactor": "1.8e12, 1.8e12, 1.8e12, 1.8e12 (from vibrations of 2.4, 2.5 and 6.0 THz at the site, and 3.5 and 5.7 THz across the saddle)", "PBEsol": "1.1e-6, 5.0e-3, 7.4e1, 1.5e4", "r²SCAN+rVV10": "1.9e-3, 1.9e0, 5.2e3, 4.2e5", "RPBE": "4.3e-2, 2.3e1, 3.1e4, 1.7e6", "fastest_over_slowest": "4.0e4, 4.7e3, 4.2e2, 1.1e2"}, "descending by exchange": {"prefactor": "2.2e12, 2.2e12, 2.2e12, 2.2e12 (assumed to be that for hopping on the terrace, so these rates may be tenfold off or more)", "note": "The barrier is under 3 kT from 400 °C in r²SCAN+rVV10. The motion is then no longer by separate hops, and the rate is only a scale.", "PBEsol": "1.5e9, 6.5e9, 3.5e10, 8.7e10", "r²SCAN+rVV10": "6.9e9, 2.2e10, 8.2e10, 1.7e11", "RPBE": "9.5e8, 4.5e9, 2.7e10, 7.1e10", "fastest_over_slowest": "7.3, 4.9, 3.1, 2.4"}}, "sites_and_saddles_in_PBEsol": {"terrace site": {"nearest_neighbours_A": "1 Rh at 2.42, 2 Rh at 2.46", "distance_beyond_the_edge's_row_A": -3.1, "height_over_the_edge's_row_A": 1.9, "most_displaced_atom_of_the_slab": "Rh, by 0.10 Å", "adatom's_Bader_charge_e": -0.01, "adatom's_Hirshfeld_moment_muB": 0.0, "change_in_the_work_function_eV": -0.32, "atoms_around_the_adatom_A": "Rh 0.00 0.00 0.00; Rh 0.00 1.15 -2.13; Rh -1.39 -1.20 -1.63; Rh 1.39 -1.20 -1.63; Rh -2.67 1.06 -2.12; Rh 2.68 1.06 -2.12; In 0.00 -3.59 -0.95; Rh 0.00 -0.89 -3.94"}, "saddle on the terrace": {"energy_over_the_terrace_site_eV": 0.161, "nearest_neighbours_A": "1 Rh at 2.39, 1 Rh at 2.40", "distance_beyond_the_edge's_row_A": -3.41, "height_over_the_edge's_row_A": 1.92, "most_displaced_atom_of_the_slab": "Rh, by 0.15 Å", "adatom's_Bader_charge_e": 0.0, "adatom's_Hirshfeld_moment_muB": 0.0, "change_in_the_work_function_eV": -0.31, "adatom's_rough_share_of_the_motion_along_the_path": 0.96, "atoms_around_the_adatom_A": "Rh 0.00 0.00 0.00; Rh 0.74 0.84 -2.11; Rh -0.70 -1.57 -1.67; Rh -1.92 0.73 -2.01; Rh 1.98 -1.43 -1.60; Rh 0.70 -3.74 -1.20; Rh -3.34 -1.47 -1.65; Rh -0.62 3.03 -2.55; Rh 3.40 0.75 -2.09; Rh 0.72 -1.20 -3.91"}, "site at the brink": {"energy_over_the_terrace_site_eV": -0.014, "nearest_neighbours_A": "2 Rh at 2.46, 1 Rh at 2.49", "distance_beyond_the_edge's_row_A": -1.55, "height_over_the_edge's_row_A": 1.97, "most_displaced_atom_of_the_slab": "Rh, by 0.06 Å", "adatom's_Bader_charge_e": -0.04, "adatom's_Hirshfeld_moment_muB": 0.0, "change_in_the_work_function_eV": -0.31, "atoms_around_the_adatom_A": "Rh 0.00 0.00 0.00; Rh 1.35 0.35 -2.02; Rh -1.35 0.35 -2.02; Rh 0.00 -1.91 -1.60; Rh 0.00 2.57 -2.49; In 2.67 -2.05 -1.32; In -2.67 -2.05 -1.32"}, "saddle of the descent by a hop": {"energy_over_the_terrace_site_eV": 1.063, "nearest_neighbours_A": "1 Rh at 2.30, 1 In at 2.56", "distance_beyond_the_edge's_row_A": 0.99, "height_over_the_edge's_row_A": 1.85, "most_displaced_atom_of_the_slab": "In, by 0.15 Å", "adatom's_Bader_charge_e": -0.11, "adatom's_Hirshfeld_moment_muB": 0.76, "cell's_moment_muB": 1.26, "change_in_the_work_function_eV": -0.3, "adatom's_rough_share_of_the_motion_along_the_path": 0.96, "atoms_around_the_adatom_A": "Rh 0.00 0.00 0.00; Rh -0.92 0.62 -2.01; In 1.89 0.42 -1.67; Rh 0.42 2.84 -2.45; In -3.55 0.45 -1.71; Rh -0.92 -1.43 -3.72"}, "saddle of the descent by exchange": {"energy_over_the_terrace_site_eV": 0.173, "nearest_neighbours_A": "1 Rh at 2.44, 1 Rh at 2.50, 1 In at 2.55, 1 Rh at 2.74", "distance_beyond_the_edge's_row_A": -0.78, "height_over_the_edge's_row_A": 1.42, "most_displaced_atom_of_the_slab": "In, by 1.29 Å, with its neighbours 1 Rh at 2.52, 1 Rh at 2.55, 1 Rh at 2.68 Å", "adatom's_Bader_charge_e": -0.16, "adatom's_Hirshfeld_moment_muB": 0.0, "change_in_the_work_function_eV": -0.15, "adatom's_rough_share_of_the_motion_along_the_path": 0.37, "atoms_around_the_adatom_A": "Rh 0.00 0.00 0.00; Rh 1.20 1.27 -1.70; Rh -1.47 1.18 -1.65; In -0.58 -2.37 -0.75; Rh 2.26 -1.00 -1.18; Rh -2.84 -0.99 -1.19; Rh 1.18 -0.81 -3.47; Rh -1.47 -0.81 -3.42; Rh -0.15 3.45 -2.13"}, "site at the step's foot": {"energy_over_the_terrace_site_eV": -1.276, "nearest_neighbours_A": "1 Rh at 2.51, 1 Rh at 2.54, 1 Rh at 2.58, 1 Rh at 2.60, 1 In at 2.67", "distance_beyond_the_edge's_row_A": 2.32, "height_over_the_edge's_row_A": -0.08, "most_displaced_atom_of_the_slab": "In, by 0.14 Å", "adatom's_Bader_charge_e": -0.1, "adatom's_Hirshfeld_moment_muB": 0.0, "change_in_the_work_function_eV": -0.09, "atoms_around_the_adatom_A": "Rh 0.00 0.00 0.00; Rh -1.31 0.25 -2.12; Rh 1.39 0.25 -2.11; Rh -1.24 2.22 -0.38; Rh 0.04 -2.00 -1.67; In 1.47 2.23 0.01; Rh 0.06 2.54 -2.61; Rh -2.62 -2.01 -1.72; Rh 2.74 -2.01 -1.71"}, "saddle along the step's foot": {"energy_over_the_terrace_site_eV": -0.518, "nearest_neighbours_A": "1 Rh at 2.41, 1 Rh at 2.51, 1 In at 2.72, 1 Rh at 2.74", "distance_beyond_the_edge's_row_A": 2.83, "height_over_the_edge's_row_A": -0.19, "most_displaced_atom_of_the_slab": "Rh, by 0.13 Å", "adatom's_Bader_charge_e": -0.08, "adatom's_Hirshfeld_moment_muB": 0.0, "change_in_the_work_function_eV": -0.09, "adatom's_rough_share_of_the_motion_along_the_path": 0.92, "atoms_around_the_adatom_A": "Rh 0.00 0.00 0.00; Rh 0.33 0.82 -2.24; Rh -1.06 -1.51 -1.70; In 0.32 2.70 -0.01; Rh 1.63 -1.46 -1.65; Rh -2.34 0.77 -2.04; Rh -2.35 2.80 -0.36; Rh 2.99 0.78 -2.09; Rh 0.31 -3.75 -1.25; Rh 3.00 2.80 -0.37; Rh -1.02 3.05 -2.60; Rh 0.32 -1.16 -4.01"}}, "clean_surface": {"work_function_eV": {"PBEsol": 4.94, "r²SCAN+rVV10": 4.92, "RPBE": 4.64}, "largest_Hirshfeld_moment_of_an_atom_muB": {"PBEsol": 0.0, "r²SCAN+rVV10": 0.77, "RPBE": 0.0}}, "free_atom": {"moment_muB": {"PBEsol": 3.0, "r²SCAN+rVV10": 3.0, "RPBE": 3.0}}, "notes_on_the_results": {"doubts": ["For the site at the brink, the program warned in r²SCAN+rVV10 that it couldn't confirm the electronic state as the lowest.", "The clean slab is magnetic in r²SCAN+rVV10 (up to 0.77 μB on an atom), but not in PBEsol and RPBE. That magnetism may be an error of the functional, which its values then carry."]}, "run_times": ["r²SCAN+rVV10 relaxation of a bulk metal in the DFT code (1 atoms): 9 s on 8 vCPUs (AMD EPYC).", "r²SCAN+rVV10 relaxation of a clean slab (80 atoms): 3,244 s on 16 vCPUs (AMD EPYC).", "PBEsol relaxation of a bulk metal in the DFT code (1 atoms): 8 s on 8 vCPUs (AMD EPYC).", "PBEsol relaxation of a clean slab, 2 runs (80 atoms): 224 to 573 s each on 16 vCPUs (AMD EPYC, Intel Xeon).", "search for sites and paths on the learned potential PET-MAD-S v1.6.0 (81 atoms): 583 s on 8 vCPUs (AMD EPYC).", "PBEsol single points that steer the search in the DFT code, 12 runs (81 atoms): 136 to 304 s each on 16 vCPUs (AMD EPYC, Intel Xeon).", "search for sites and paths on the learned potential PET-MAD-S v1.6.0, corrected to the DFT points so far, 5 runs (81 atoms): 317 to 1,516 s each on 8 vCPUs (AMD EPYC, Intel Xeon).", "PBEsol points that settle a minimum, and its search for lower states, in the DFT code, 4 runs (81 atoms): 494 to 673 s each on 16 vCPUs (AMD EPYC, Intel Xeon).", "PBEsol points that settle a saddle, and its search for lower states, in the DFT code, 6 runs (81 atoms): 617 to 1,090 s each on 16 vCPUs (AMD EPYC).", "PBEsol single point of a clean slab, with the search for lower states, in the DFT code (80 atoms): 507 s on 16 vCPUs (AMD EPYC).", "PBEsol states of a free atom in the DFT code (1 atoms): 15 s on 8 vCPUs (AMD EPYC).", "PBEsol single points for the adatom's vibrations in the DFT code, 6 runs (81 atoms): 158 to 653 s each on 16 vCPUs (AMD EPYC, Intel Xeon).", "r²SCAN+rVV10 single point of a clean slab, with the search for lower states, in the DFT code (80 atoms): 831 s on 16 vCPUs (Intel Xeon).", "r²SCAN+rVV10 states of a free atom in the DFT code (1 atoms): 35 s on 8 vCPUs (AMD EPYC).", "r²SCAN+rVV10 points that settle a minimum, and its search for lower states, in the DFT code, 3 runs (81 atoms): 1,294 to 8,089 s each on 16 vCPUs (AMD EPYC, Intel Xeon).", "r²SCAN+rVV10 points that settle a saddle, and its search for lower states, in the DFT code, 6 runs (81 atoms): 1,021 to 3,570 s each on 16 vCPUs (AMD EPYC, Intel Xeon).", "RPBE relaxation of a bulk metal in the DFT code (1 atoms): 8 s on 8 vCPUs (AMD EPYC).", "RPBE relaxation of a clean slab, 2 runs (80 atoms): 196 to 1,175 s each on 16 vCPUs (AMD EPYC, Intel Xeon).", "RPBE single point of a clean slab, with the search for lower states, in the DFT code (80 atoms): 519 s on 16 vCPUs (AMD EPYC).", "RPBE states of a free atom in the DFT code (1 atoms): 13 s on 8 vCPUs (AMD EPYC).", "RPBE points that settle a minimum, and its search for lower states, in the DFT code, 3 runs (81 atoms): 654 to 1,045 s each on 16 vCPUs (AMD EPYC, Intel Xeon).", "RPBE points that settle a saddle, and its search for lower states, in the DFT code, 6 runs (81 atoms): 484 to 1,333 s each on 16 vCPUs (AMD EPYC, Intel Xeon)."]}